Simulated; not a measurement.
{"formula": "YSbS3", "space_group": "P2_1/m", "property": "point defect", "of": {"defect": "F on S's site", "site": ["S", "2e", 0.8115, 0.25, 0.9727]}, "method": {"name": "HSE06 supercell at one k-point, with the atoms held where r²SCAN+rVV10 left them after a search in PBEsol, and corrected for its size", "program": "VASP 6.6.1, with our DFT code for the band gap and the permittivities, our DFT code for the step to the valence-band top, and pydefect 0.10.1 for the correction", "known_error": "Twenty donors' levels were 0.13 eV from measured ones on average, but the eight deeper than 0.1 eV were 0.3 off and the worst 1.2. Any check of this hybrid's levels against measurement, here or in the notes, used r²SCAN's step from the supercell's highest filled level to the valence-band top. None was repeated with the hybrid's own step, which is used here. That step is calculated in our DFT code, and is taken to be the same in VASP."}, "notes": ["Charges from +1 to −1 were calculated, in a supercell of 50 atoms whose images lie 11.0 Å apart. There, at one mean-value k-point, away from Γ, VASP relaxed 13 defect structures with PBEsol, and then, with r²SCAN+rVV10, the best at each charge that the defect held. A relaxation stops, often at its first step in the second functional, once it is predicted to gain under 4 meV more in the first or 8 meV in the second, and that gain is counted. One that runs out of steps may have up to 50 meV left. The size correction (after Kumagai and Oba) uses a static permittivity of 14 to 41 by axis. Of three sites it is on the one that is lowest at a charge of +1, by 0.21 and 0.21 eV in PBEsol. Its other charges were started only there, and on another site its levels may differ.", "Only the nearest neighbours are listed, so longer bonds may be left out.", "The remaining notes are on the crystal's structure and ground state.", "Without spin–orbit coupling, a narrow gap in r²SCAN+rVV10 of a compound of Sb, Te, Hg or Tl can be too wide as well as too narrow."], "caution": "The crystal's structure or ground state is in some doubt; see the notes after the results.", "values": {"host_band_gap_eV": 1.38, "stable_charges": [1, -1], "transition_levels": [{"charges": "+1/-1", "above_valence_band_eV": 1.02, "below_conduction_band_eV": 0.36}]}, "structure": {"cell": {"a": 7.529, "b": 3.992, "c": 7.664, "beta": 94.54}, "sites": [["Y", "2e", 0.0853, 0.25, 0.241], ["Sb", "2e", 0.4096, 0.25, 0.8234], ["S", "2e", 0.1298, 0.25, 0.6258], ["S", "2e", 0.462, 0.25, 0.3345], ["S", "2e", 0.8115, 0.25, 0.9727]], "relaxed_in": "r²SCAN+rVV10", "starting_structure": "a calculated one from the Alexandria database"}, "ground_state": {"method": "r²SCAN+rVV10", "program": "our DFT code", "energy_above_hull_meV_per_atom": 32, "magnetic_order": "none"}, "notes_on_the_results": {"notes": ["VASP then ran HSE06 on three of the defect's structures and on the perfect cell, with the atoms held. Those are the states that were stable in r²SCAN or might become so, and the hybrid hasn't tested any other charge. The valence-band top is the perfect cell's highest level, moved by HSE06's own step from its k-point to the true top, and the gap of 1.4 eV is HSE06's by our DFT code. These values leave out spin–orbit coupling, which narrows the ground state's gap by 0.02 eV. The step from the perfect cell's highest filled level to the valence-band top is 0.38 eV, by two HSE06 runs in our DFT code on r²SCAN+rVV10's structures: the perfect supercell at its one k-point, and the crystal's own cell on a k-mesh. Having only one k-point shifts that level, usually downwards through the exact exchange, and counting the step from it cancels that error.", "As the Fermi level rises through the gap, the defect's charge goes from +1 to −1. (+1/−1) lies 1.02 eV above the valence-band top and 0.36 eV below the conduction-band bottom. It takes more than one electron at once (negative U), and there the charge 0 lies 0.26 eV higher.", "Counting from the valence-band top, the study from r²SCAN+rVV10's energies, in the same gap, has (+1/−1) at 1.03 eV.", "At a charge of +1, it has 2 Y at 2.22 Å and 1 Sb at 3.22 Å, where S had 3 Y at 2.73 to 2.79 Å and 3 Sb at 3.10 to 3.15 Å (of which 1 Y is now 3.60 Å away and 2 Sb are now 3.68 Å away), and lies 0.8 Å off the site. At a charge of −1, it has 2 Y at 2.18 Å and 1 Sb at 3.20 Å, where S had 3 Y at 2.73 to 2.79 Å and 3 Sb at 3.10 to 3.15 Å (of which 1 Y is now 3.92 Å away and 2 Sb are now 3.48 to 3.51 Å away), and lies 1.2 Å off the site.", "The remaining notes are on the crystal's structure and ground state.", "The crystal's relaxation moved far from the starting structure.", "The crystal's strongest bonds, judged by their lengths, formed layers before its relaxation, and now form a three-dimensional network."]}, "run_times": {"this_property": ["Our DFT code, r²SCAN single point, 2 runs (10 atoms): 9 s (40 k-points) and 15 s (168 k-points) on 4 vCPUs (AMD EPYC).", "Our DFT code, r²SCAN single point with band energies (10 atoms, 40 k-points, bands at 93 k-points): 6 s on 16 vCPUs (AMD EPYC).", "Our DFT code, r²SCAN single point with band energies (10 atoms, 40 k-points, bands at 11 k-points): 7 s on 4 vCPUs (AMD EPYC).", "Our DFT code, HSE06 single point with band energies (10 atoms, 72 k-points, bands at 1 k-point): 77 s on 16 vCPUs (Intel Xeon).", "Our DFT code, r²SCAN single point with band energies (10 atoms, 96 k-points, bands at 4 k-points): 10 s on 4 vCPUs (Intel Xeon).", "Our DFT code, r²SCAN DFPT Γ-point phonons, permittivity and Born charges with their ground state (10 atoms, 90 k-points, further k-points of its own for the field's response): 66 s on 16 vCPUs (Intel Xeon).", "pydefect, finite-size charge corrections, 14 runs: 2 to 3 s each on 4 vCPUs, summing to 29 s.", "Our DFT code, HSE06 single point of the perfect supercell for the step to the valence-band top (50 atoms, 1 k-point): 20 s on 16 vCPUs (Intel Xeon).", "Our DFT code, HSE06 single point with band edges for the step to the valence-band top (10 atoms, 112 k-points): 18 s on 16 vCPUs (Intel Xeon).", "Its runs, timed or not, include those on the perfect crystal, and the semilocal search for the defect's structures."]}}